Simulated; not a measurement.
{"formula": "RbNa2Pu2O7", "space_group": "Cmcm", "property": "relaxed structure and formation energy", "method": {"name": "r²SCAN", "program": "dft", "known_error": "On compounds of Pa to Cm in our tests, with or without rVV10, it missed over 50 measured formation enthalpies by 0.07 to 0.08 eV per atom and 147 volumes by 2.2% on average."}, "notes": ["A learned potential took the relaxation's first steps, and DFT finished it. No distortion of lower symmetry was looked for, except any that an order of spins or orbitals brings, so the crystal may be unstable against one.", "The hull is built from a list of measured and predicted phases of these elements, in the same method. Most of those were relaxed by a learned potential and then loosely by DFT, which in a few left the potential's cell as it was.", "In our tests the cohesive energies of Th to Cm missed by up to 1 eV per atom.", "The density takes Pu's mass number as 244.", "A label such as Pu1 counts that element's sites, in the structure's order.", "The formation energy is relative to bcc Rb, bcc Na, distorted δ-Pu (not its usual form, antiferromagnetic in r²SCAN, unlike the real metal) and O₂ molecules.", "Our list of phases has no other structure of this formula, so none was compared.", "A partly filled 5f shell has several states in r²SCAN, and a calculation can end in one that is up to 0.1 eV per atom above the lowest, with another gap and another ranking of the magnetic orders. An order of the 5f electrons can distort a crystal far more here than it really does: in our tests it strained a cubic one by 3.5%.", "The moments on plutonium are the spins alone, without the orbital moment, which opposes the spin and is usually as large or larger. The real moments on plutonium, and their order, may be quite different, or they may vanish.", "Plutonium has no stable isotope, so this crystal is radioactive.", "r²SCAN can choose the wrong magnetic order, or give one to a crystal that really has none."], "caution": "Some of these results are doubtful; see the notes after them.", "values": {"formation_energy_eV_per_atom": -2.526, "energy_above_hull_meV_per_atom": 83, "cohesive_energy_eV_per_atom": 4.97, "band_gap_eV": 0.63, "gap_is_direct": false, "least_direct_gap_eV": 0.65, "density_g_per_cm3": 6.65, "volume_Å3_per_atom": 15.22, "magnetic_order": "ferromagnetic", "kind_of_order_is_decided_in_this_method": false, "net_moment_μB_per_formula_unit": 5.0, "dimensions_of_bonding": 3, "is_polar": false, "nearest_neighbours_Å": {"Pu–O": 1.9, "Na–O": 2.24, "Rb–O": 3.05}, "neighbours": {"Rb": "12 O (4 at 3.05, 2 at 3.06 and 6 at 3.07 Å) [RbO₁₂ cuboctahedron]", "Na": "6 O (2 at 2.24, 2 at 2.34 and 2 at 2.72 Å)", "Pu1": "6 O (1 at 1.90, 1 at 1.92 and 4 at 2.29 Å, the nearest two 180° apart) [PuO₆ octahedron, uneven bonds]", "Pu2": "6 O (1 at 2.02, 4 at 2.04 and 1 at 2.43 Å) [PuO₆ octahedron, uneven bonds]", "O1 and O3": "1 Pu at 1.90 to 2.02 Å and 4 Na at 2.24 to 2.34 Å", "O2": "2 Pu at 1.92 and 2.43 Å (180° apart) and 4 Rb (2 at 3.06 and 2 at 3.07 Å)", "O4": "2 Pu at 2.04 and 2.29 Å (179° apart), 1 Na at 2.72 Å and 2 Rb at 3.05 and 3.07 Å"}, "shortest_distances_of_other_pairs_Å": {"Na–Na": 2.98, "Na–Pu": 3.43, "Rb–Pu": 3.73}, "lowest_mixture_of_other_formulas": [{"formula": "Rb4NaPu3O12", "space_group": "Im-3m", "share_of_atoms": 0.417, "formation_energy_eV_per_atom": -2.488, "structure_is_from": "Alexandria"}, {"formula": "Na5PuO6", "space_group": "C2/m", "share_of_atoms": 0.25, "formation_energy_eV_per_atom": -2.166, "structure_is_by_analogy": true}, {"formula": "PuO2", "space_group": "Fm-3m", "share_of_atoms": 0.188, "formation_energy_eV_per_atom": -3.581, "structure_is_from": "the Materials Project"}, {"formula": "Na2PuO4", "space_group": "Pbam", "share_of_atoms": 0.146, "formation_energy_eV_per_atom": -2.465, "structure_is_by_analogy": true}], "energy_above_that_mixture_meV_per_atom": 83}, "structure": {"cell": {"a": 6.11, "b": 19.529, "c": 6.122}, "sites": [["Rb", "4c", 0, 0.2495, 0.25], ["Na", "8e", 0.2435, 0, 0], ["Pu", "4c", 0, 0.6397, 0.25], ["Pu", "4c", 0, 0.8622, 0.25], ["O", "4c", 0, 0.5425, 0.25], ["O", "4c", 0, 0.7378, 0.25], ["O", "4c", 0, 0.9657, 0.25], ["O", "16h", 0.2348, 0.1394, 0.5142]], "relaxed_in": "r²SCAN", "before_relaxation": {"source": "a calculated one from the Alexandria database", "space_group": "I4/mmm", "cell": {"a": 4.313, "c": 19.734}, "sites": [["Rb", "2a", 0, 0, 0], ["Na", "4d", 0, 0.5, 0.25], ["Pu", "4e", 0, 0, 0.3917], ["O", "2b", 0, 0, 0.5], ["O", "4e", 0, 0, 0.2912], ["O", "8g", 0, 0.5, 0.1085]]}}, "notes_on_the_results": {"notes": ["The crystal's relaxation began in space group I4/mmm with 12 atoms in the primitive cell, and didn't keep that symmetry.", "Through its 6 O, Na shares edges with 4 Na and 4 Pu, and corners with 4 Na (Na–O–Na 139 to 145°). Through its 6 O, each Pu shares edges with 4 Na, and corners with 5 Pu (Pu–O–Pu 179 to 180°). That count leaves out Rb.", "The magnetic order is undecided, since an order that lay near or below parallel spins in rougher runs has no final run on this structure.", "The band gap is indirect, from a point near k = (0, 1, 0.35) to the zone-boundary point k = (0, 1, 0). Both edges of the gap belong to the majority spin. The least direct gap within one spin lies at a point near k = (0, 1, 0.23). r²SCAN puts the filled 5f levels of plutonium too high and the empty ones too low, so the real gap may be much wider than r²SCAN's, as it was by 1.5 to 2 eV in our tests of three dioxides. Here k is in the reciprocal axes of the conventional cell.", "Its bands and formation energy have no values with spin–orbit coupling, since the further runs for that didn't find the crystal's gap again, even without the coupling. In r²SCAN their gaps are 0.53 eV with it and 0.47 eV without it, on their own k-mesh."]}, "run_times": {"relaxation_and_ground_state": ["The learned potential PET-OMat, first guess at the structure, which DFT may not use (12 atoms): 10 s on 4 vCPUs (AMD EPYC).", "r²SCAN single point, 12 runs: from 20 s (12 atoms, 144 k-points, light settings) to 2.0 min (12 atoms, 100 k-points, spin-polarised, light settings) on 4 vCPUs (Intel Xeon), summing to 9.8 min.", "r²SCAN single point, 22 runs (spin-polarised): from 12 s to 1.8 min (both of those: 24 atoms, 72 k-points, light settings) on 16 vCPUs, summing to 20 min.", "r²SCAN relaxation, 9 runs (spin-polarised): from 52 s (12 atoms, 243 k-points, 7 steps) to 11 min (24 atoms, 120 k-points, 17 steps) on 16 vCPUs, summing to 43 min.", "r²SCAN single point with band energies, 3 runs (24 atoms, spin-polarised): from 88 s (36 k-points, bands at 19 k-points) to 2.4 min (100 k-points, bands at 85 k-points) on 16 vCPUs (Intel Xeon), summing to 5.8 min.", "r²SCAN+SOC single point with band energies, 2 runs (24 atoms, 36 k-points): 4.7 min (bands at 19 k-points) and 18 min (with a search for the band edges over many further k-points) on 16 vCPUs (Intel Xeon).", "Together these used 25 vCPU-hours."]}}